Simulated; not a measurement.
{"film": "amorphous In–Ga–Zn oxide (In:Ga:Zn = 2:3:1)", "defect": "two H in an oxygen vacancy", "series": "Pairs of H in oxygen vacancies in amorphous In–Ga–Zn oxide (In:Ga:Zn = 2:3:1), from site to site", "method": "Plane-wave PAW DFT in our DFT code, at the one k-point (¼, ¼, ¼) and at the film's own fixed lattice. r²SCAN found the structures, with the middle of a smooth cutoff at 330 eV in the searches and then at 540 eV. HSE06, DD-PBE0 and HISS are single points at those structures, at 510 eV. DD-PBE0 has 1/ε∞ = 0.282 of exact exchange, by the film's calculated ε∞, and HISS is a double range-separated hybrid. An even number of electrons was relaxed without spin, and then tested for a lower magnetic state in r²SCAN, but in the hybrids only at saddles with a narrow gap. \"HSE06, relaxed\" is no single point, but has each structure converged again in HSE06. At each charge DFT relaxed starting structures about the site, and for a full shell that stayed there a learned potential proposed more. The lowest form at the site was taken, which needn't be the lowest in the cell. Where hops were searched, it then settled, step by step, into any lower minimum that it reaches with its electrons kept, either over less than 0.2 eV or, if that minimum is no hop away, by a way no higher than its lowest hop. Values are for the settled form unless they say otherwise. At charge 0 only forms with both H on metals were searched, and others may lie lower. At +2, which was searched less widely, the pair is H₂, or one H on metal with a hydroxyl near it. A formation energy has the Fermi level at the conduction edge, counts O from ½O₂ and H from ½H₂ at rest, and has Kumagai and Oba's correction for a charge's images. A level (q/q′) is the Fermi level at which those charges tie. Levels are counted from the same method's conduction edge in the perfect cell, with its atoms at rest, so a negative one is in the gap and a positive one in the band. That edge is at Γ, from a 2×2×2 mesh. Electrons that spread over more than a quarter of the atoms are the band's, and give no value. Atoms' shares and charges, lengths and harmonic wavenumbers are r²SCAN's. A free energy adds the ideal gas and three modes for each atom that comes or goes, and no other change in the film's vibrations or edges. To see whether the glass itself had relaxed, each full shell's form was undone, with any missing O put back in the best of up to 25 holes. A form one hop away wasn't, and may include such a gain. It's the end of one of the lowest few hops, and others may end lower. In, Ga and Zn count as bonded to O within 2.65, 2.35 and 2.5 Å, and to H within 2.45, 2.2 and 2.25. A bond to O is broken or made if it passes that by 0.15 Å on both sides. Coordinates are in Å from the O, the vacant site, the H or the middle of two H.", "film's_making": "The film is modelled by 8 cubic, periodic and stoichiometric cells of 174 atoms, with no surface and no hydrogen of their own. A learned potential cooled each from a melt, at 10 K/ps from 1,900 to 700 K, at no pressure. r²SCAN relaxed the cells to zero pressure, though a cube keeps a shear stress of about 1 GPa, and aged them: it put a vacancy (neutral, and +2) or a proton at each O, or a hydride beside each metal atom, relaxed, undid that and relaxed again, and kept any form that was over 0.04 eV lower with no O–O or metal–metal bond. A wider search can still find lower ones. A sputtered or ALD film isn't made so, and its structure may differ.", "known_errors": "At 34 sites r²SCAN's search was repeated with twice the effort and another seed. Of their 60 forms, 49 kept their energy within 0.05 eV. Seven came out lower, by up to 0.4 eV (about 30% of r²SCAN's gap), and four higher, by up to 0.75. Forms in five compositions were relaxed again in cells eight times as large, in r²SCAN at the lower cutoff and with no new search. Some bare vacancies then gave their electrons to the band, and fell by 0.4 to 1.5 eV (30% of r²SCAN's gap or more), so the small cell can hold forms that a film wouldn't. They were all three neutral ones whose filled level lay within 0.3 eV of the conduction edge, three of 13 from there to 0.7, and seven of nine at +1 within 0.6, but none of 13 deeper forms. With electrons kept at the defect, 39 levels moved by 0.05 eV (root mean square; 4% of that gap), and 81 formation energies by 0.06, but 20 others, in which more than five atoms move over 0.5 Å, by 0.18 (15%). At the same structures, 16 r²SCAN levels differed in VASP by 0.04 eV, and 40 formation energies by 0.07 (root mean squares; 3 and 5% of the gap). From each method's conduction edge, 29 levels lay on average 0.57 eV higher in r²SCAN than in the RPA with G₀W₀'s edge, and 0.40 higher in HSE06 (19 and 14% of G₀W₀'s gap). DD-PBE0's and HISS's differed from the RPA's by 2 and 5% of it (root mean squares), though their gaps are 17% wider.", "lab_check": "We found no measured thermodynamic level or formation energy of this defect in an amorphous film, so those and their trends with composition are unchecked. HSE06's gap of amorphous InGaZnO₄ is 21% under measured ones, and DD-PBE0's and HISS's are 8 to 9% over.", "cell": {"atoms": "In24 Ga36 Zn12 O102", "side_Å": 12.92, "film's_density_g/cm³": 5.81}, "site": "cell 8, site 137 (In2Ga2), an O that was chosen at random, apart from its cell's others", "that_O_in_the_perfect_film": {"its_metals_(and_how_many_O_each_has)": "Ga at 1.94 Å (5 O), Ga at 2.06 Å (5 O), In at 2.23 Å (5 O), In at 2.37 Å (6 O)", "Bader_charge_e": -1.32, "electron's_potential_energy_over_the_mean_at_O_eV": -0.22, "atoms_within_3.5_Å_xyz": "O 0.00 0.00 0.00; Ga -0.99 -1.40 -0.91; Ga 0.81 1.02 -1.59; In -1.86 0.95 0.78; In 2.17 -0.76 0.53; O -0.17 -0.47 -2.52; O 2.44 0.99 -0.64; O -2.61 -0.50 -0.71; O -1.29 -2.64 0.75; O 1.99 -1.99 -1.23; O -2.07 2.13 -0.97; O 1.28 -2.05 1.98; O -1.02 2.16 2.20; O 0.39 2.86 -1.88; O 2.62 0.59 2.19; In 1.06 1.90 2.70"}, "cell's_gap_eV": {"r²SCAN": 1.4, "HSE06": 2.5, "DD-PBE0": 3.52, "HISS": 3.47, "HSE06, relaxed": 2.58}, "calculated_static_permittivity_in_the_correction": 12.9, "charges": [{"charge": "+2", "starting_structures": "31, of which 3 went to another place or bonding", "hydrogen_is": "one H on metal and a hydroxyl", "hydrogen": [{"nearest_O_Å": 2.524, "its_metals": "Ga at 1.58 Å (4 O), In at 2.26 Å (4 O)", "other_H_Å": 3.793, "Bader_charge_e": -0.44}, {"nearest_O_Å": 0.972, "next_O_Å": 1.97, "between_those_O_Å": 2.87, "nearest_O's_metals": "Ga at 2.05 Å (6 O), Ga at 2.12 Å (5 O), In at 2.25 Å (5 O)", "other_H_Å": 3.793, "Bader_charge_e": 0.6}], "from_the_chosen_site_Å": 1.34, "film's_change": {"furthest_move": "O by 0.90 Å", "move_over_0.5_Å": "2 O and 1 In", "bonds_broken": "1 In–O", "bonds_made": "1 In–O and 1 Ga–O"}, "atoms_within_3.5_Å_xyz": "O 1.54 -0.30 -0.42; H -0.42 -1.85 -0.01; H 0.42 1.85 0.01; Ga 0.52 -0.12 -1.94; O 0.99 2.05 0.77; O 0.03 1.70 -1.91; In 0.47 0.70 2.50; O -1.60 0.89 1.99; In 1.79 -2.22 0.32; O -2.49 0.96 -1.15; Ga 2.78 1.17 0.30; O -0.56 -1.53 -2.56; In -3.03 0.07 0.72; Ga -1.47 -2.60 -0.93; O 2.47 0.18 1.97; Ga -1.65 2.67 -1.41", "H's_wavenumbers_cm⁻¹": [3601, 1802, 986, 823, 816, 657], "formation_energy_eV": {"r²SCAN": 2.88, "HSE06": 3.13, "DD-PBE0": 3.99, "HISS": 4.07, "HSE06, relaxed": 3.24}, "of_which_the_images'_correction_in_r²SCAN_eV": 0.43, "to_add_for_a_free_energy_eV": {"for its O, against 0.2 bar of O₂": {"100 °C": -0.39}, "for its H, against 0.05 bar of H₂": {"100 °C": 0.77}, "note": "Those two gases can't be in equilibrium together. In H₂, water sets a far lower potential for O, which wasn't calculated."}}, {"charge": "+1", "starting_structures": "2, of which 1 trapped their charge elsewhere in the film and 1 gave electrons to the conduction band", "no_form": "r²SCAN found none here, and the hybrids weren't tried."}, {"charge": "0", "starting_structures": "39", "hydrogen_is": "two H on metals", "hydrogen": [{"nearest_O_Å": 2.605, "its_metals": "In at 1.82 Å (4 O)", "other_H_Å": 2.243, "Bader_charge_e": -0.48}, {"nearest_O_Å": 2.395, "its_metals": "Ga at 1.52 Å (3 O), In at 2.14 Å (5 O)", "other_H_Å": 2.243, "Bader_charge_e": -0.41}], "from_the_chosen_site_Å": 0.76, "film's_change": {"furthest_move": "In by 0.63 Å", "move_over_0.5_Å": "1 In and 1 O", "bonds_broken": "1 Ga–O"}, "atoms_within_3.5_Å_xyz": "H -0.28 0.59 0.91; H 0.28 -0.59 -0.91; Ga -1.11 -1.13 -1.20; In 2.18 -0.27 0.03; In -1.84 1.44 0.52; O 1.25 -1.53 1.47; O 1.90 1.59 -0.88; O -1.42 -2.28 0.35; O -2.59 -0.04 -1.07; Ga 0.70 -0.62 2.94; Ga 0.98 1.78 -2.43; O 0.05 0.31 -3.16; O 2.53 1.06 1.75; O 2.38 -1.29 -1.83; Ga -2.40 -1.48 1.74; In 0.98 2.46 2.18", "H's_wavenumbers_cm⁻¹": [2112, 1518, 827, 724, 548, 452], "formation_energy_eV": {"r²SCAN": 4.26, "HSE06": 4.02, "DD-PBE0": 3.99, "HISS": 4.04, "HSE06, relaxed": 4.01}, "to_add_for_a_free_energy_eV": {"for its O, against 0.2 bar of O₂": {"100 °C": -0.39}, "for its H, against 0.05 bar of H₂": {"100 °C": 0.61}, "note": "Those two gases can't be in equilibrium together. In H₂, water sets a far lower potential for O, which wasn't calculated."}}], "level_(+2/0)_from_the_conduction_edge_eV": {"r²SCAN": 0.69, "HSE06": 0.44, "DD-PBE0": 0.0, "HISS": -0.01, "HSE06, relaxed": 0.38}, "stable_charge_at_the_conduction_edge,_before_any_hop": {"r²SCAN": "+2", "HSE06": "+2", "DD-PBE0": "+2", "HISS": "0", "HSE06, relaxed": "+2"}, "those_methods_agree_on_it": false, "formation_energy_of_this_site's_vacancy_with_no_H,_before_any_settling_elsewhere,_by_charge_eV": {"+2": {"r²SCAN": 3.72, "HSE06": 3.89, "DD-PBE0": 4.78, "HISS": 4.9, "HSE06, relaxed": 4.0}, "0": {"r²SCAN": 4.18, "HSE06": 3.94, "DD-PBE0": 4.01, "HISS": 4.33, "HSE06, relaxed": 3.95}}, "energy_of_filling_it_from_H₂,_for_each_H,_with_electrons_at_the_conduction_edge_eV": {"from charge 0 to 0": {"r²SCAN": 0.04, "HSE06": 0.04, "DD-PBE0": -0.01, "HISS": -0.15, "HSE06, relaxed": 0.03}, "from charge +2 to 0": {"r²SCAN": 0.27, "HSE06": 0.07, "DD-PBE0": -0.39, "HISS": -0.43, "HSE06, relaxed": 0.0}}, "note_on_the_runs": "A run of rough relaxations has up to four, with the time of all and the steps of the longest.", "run_times": ["rough r²SCAN relaxations of a search, in our DFT code, 23 runs (174 to 175 atoms): 93 to 740 s each on 4 vCPUs (AMD EPYC, Intel Xeon).", "relaxations with a learned potential, and not DFT, 2 runs (175 atoms): 10 s each on one shared H100.", "r²SCAN relaxation and single point, in our DFT code, 3 runs (174 to 175 atoms): 206 to 622 s each on 8 vCPUs (AMD EPYC, Intel Xeon).", "single points in HSE06, DD-PBE0, HISS, with the search for lower states, in our DFT code, 3 runs (174 to 175 atoms): 42 to 52 s each on one H100.", "HSE06 relaxation and single point, in our DFT code, 3 runs (174 to 175 atoms): 24 to 30 s each on one H100.", "r²SCAN force constants by finite differences, in our DFT code, 3 runs (174 to 175 atoms): 469 to 1,097 s each on 8 vCPUs (AMD EPYC, Intel Xeon).", "the molecule O₂ in each method, in our DFT code (2 atoms): 42 s on one H200.", "the molecule H₂ in each method, in our DFT code (2 atoms): 59 s on one H200.", "single points in r²SCAN, HSE06, DD-PBE0, HISS, with the search for lower states, in our DFT code (174 atoms): 132 s on one H100.", "single points in HSE06, with the search for lower states, in our DFT code (174 atoms): 39 s on one H100."]}